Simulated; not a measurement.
{"formula": "K2MgZrMo4O16", "space_group": "C2/m", "property": "band gap", "method": {"name": "HSE06, without phonons or spin–orbit coupling, but for the values that name the coupling", "program": "dft"}, "notes": ["Whether the gap is direct is left open, since the calculated cell is nearly 2 copies of a smaller one, whose bands it folds together."], "structure": {"cell": {"a": 17.466, "b": 5.783, "c": 10.024, "beta": 125.11}, "sites": [["K", "4i", 0.2438, 0, 0.2563], ["Mg", "2a", 0, 0, 0], ["Zr", "2d", 0, 0.5, 0.5], ["Mo", "4i", 0.1299, 0, 0.8015], ["Mo", "4i", 0.3748, 0, 0.7129], ["O", "4i", 0.0891, 0, 0.9241], ["O", "4i", 0.2499, 0, 0.9254], ["O", "4i", 0.2538, 0, 0.5954], ["O", "4i", 0.4133, 0, 0.5774], ["O", "8j", 0.0857, 0.2489, 0.1669], ["O", "8j", 0.0893, 0.2538, 0.6732]], "relaxed_in": "r²SCAN", "starting_structure": "a calculated one from the Materials Project"}, "values": {"band_gap_eV": 4.63, "gap_type": null, "least_direct_gap_eV": null, "band_gap_with_spin_orbit_eV": 4.63}, "ground_state": {"method": "r²SCAN", "program": "dft", "energy_above_hull_meV_per_atom": 1, "band_gap_eV": 3.59, "magnetic_order": "none"}, "notes_on_the_results": {"notes": ["Spin–orbit coupling doesn't change the gap in r²SCAN on this structure, and so is taken not to change HSE06's."], "on_the_method": {"known_error": "In our tests on 35 oxides of early transition metals to which it gave over 4 eV, HSE06's gap was always wider than the measured one, mostly an edge of absorption, by 1.0 eV on average."}}, "run_times": {"this_property": ["HSE06 single point with band energies (24 atoms, 16 k-points, bands at 3 k-points): 29 s on 16 vCPUs (Intel Xeon).", "r²SCAN+SOC single point with band energies (24 atoms, 24 k-points, with a search for the band edges over many further k-points): 22 s on 16 vCPUs (Intel Xeon).", "Together these used 14 vCPU-minutes.", "Of these, the runs added for a study of the band edges with spin–orbit coupling (methods run: r²SCAN+SOC) used 5.9 vCPU-minutes.", "A calculation may also rest on runs that weren't added for it."]}}